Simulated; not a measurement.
{"formula": "PSeS3", "space_group": "P2_1/c", "property": "refractive index and optical absorption", "method": {"name": "r²SCAN+rVV10 by independent particles, moved to HSE06's gap, without excitons, local fields, phonons or spin–orbit coupling", "program": "dft", "known_error": "In our tests on 54 crystals with direct gaps over 1.2 eV, it missed the refractive index measured below the gap by 3% on average, while Abbe numbers were about a quarter too high, and absorption near the edge was often only half the measured."}, "notes": ["Local fields would lower the index and the absorption most for light polarised perpendicular to its layers. In our tests on four layered semiconductors, that index less the one within the layers was 0.2 to 0.6 too high, so a large birefringence may be half the real one, and a small one many times too small or of the wrong sign.", "The onsets share the error of HSE06's gap. In our tests on 150 semiconductors to which it gave 1 to 4 eV, HSE06 missed the measured gap by 0.3 eV on average, and was up to about 1 eV too narrow in ionic ones.", "Coordinates of k are in the reciprocal axes of the conventional cell.", "The remaining notes are on the crystal's structure and ground state.", "The gap in r²SCAN+rVV10 is typically 20 to 30% too narrow, by our tests."], "caution": "The crystal's structure or ground state is in some doubt; see the notes after the results.", "values": {"refractive_index_at_long_wavelengths": 2.43, "electronic_permittivity": 5.9, "refractive_index_at_589_nm": 2.62, "refractive_index_at_589_nm_by_polarisation": {"at 4° from a": 2.45, "along b": 2.49, "nearly perpendicular to the ab plane": 2.89}, "birefringence_at_long_wavelengths": 0.341, "birefringence_at_589_nm": 0.437, "abbe_number": null, "onset_of_direct_absorption_at_1_per_μm_eV": 2.75, "onset_above_band_gap_eV": 0.21, "onset_of_direct_absorption_at_10_per_μm_eV": 3.18, "direct_absorption_at_589_nm_per_μm": 0, "efficiency_of_an_ideal_solar_cell_0.5_μm_thick_by_direct_absorption_percent": 7.8}, "structure": {"cell": {"a": 6.576, "b": 9.328, "c": 9.723, "beta": 119.48}, "sites": [["P", "4e", 0.0891, 0.082, 0.0947], ["Se", "4e", 0.102, 0.6218, 0.1469], ["S", "4e", 0.195, 0.8218, 0.8896], ["S", "4e", 0.208, 0.2412, 0.9982], ["S", "4e", 0.3511, 0.0059, 0.2834]], "relaxed_in": "r²SCAN+rVV10", "starting_structure": "a calculated one from the Open Quantum Materials Database"}, "ground_state": {"method": "r²SCAN+rVV10", "program": "dft", "energy_above_hull_meV_per_atom": 64, "magnetic_order": "none"}, "notes_on_the_results": {"notes": ["Every transition is moved up by 0.69 eV, which makes the least direct gap 2.62 eV, as in HSE06. The band gap in HSE06 is 2.54 eV, and without phonons nothing is absorbed between the two.", "The transition across r²SCAN+rVV10's least direct gap, at a point near k = (0.01, 0.01, 0.27), is weak: its Kane energy 2|p|²/m is 0.16 eV, as a mean over polarisations. The first transition at that point whose mean Kane energy is 1 eV or more lies 1.12 eV higher.", "Some polarisation reaches 1 per μm at 2.65 eV, and at 2.92 eV all of them do, a spread of 0.27 eV. The first polarisation lies at 24° from a and the last at 52° from a, 76° apart.", "Up to 10 eV, the mean ε₂, smoothed by 0.1 eV, has peaks of 7.9 at 4.5 eV, 5.6 at 6.3 eV, 5.5 at 7.8 eV and 7.1 at 9.1 eV.", "The mean index rises by 0.1980 from 656 to 486 nm, for an Abbe number of 8.2, which doesn't count, since the crystal absorbs at or near those wavelengths.", "Sunlight (AM1.5G) offers 5.7 mA/cm² above the band gap of 2.54 eV, of which a film 500 nm thick on a mirror, with no reflection at its front, absorbs 3.8 by direct transitions. With only the radiative loss of a perfect absorber with that gap, a film's efficiency would be 7.8%.", "The remaining notes are on the crystal's structure and ground state.", "The crystal's relaxation moved far from the starting structure."]}, "run_times": {"this_property": ["HSE06 single point with band energies (20 atoms, 20 k-points, bands at 8 k-points): 28 s on 16 vCPUs (AMD EPYC).", "r²SCAN+rVV10 single point with independent-particle optics (20 atoms, 36 k-points, 18-point k-mesh for the optics, 172 bands, k·p interpolation between the k-points): 26 s on 16 vCPUs (AMD EPYC).", "r²SCAN+rVV10 single point with independent-particle optics (20 atoms, 36 k-points, 1 k-point for the optics, 36 empty bands): 16 s on 16 vCPUs (AMD EPYC).", "Together these used 19 vCPU-minutes."]}}